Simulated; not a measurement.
{"formula": "Nb2NiSe4S2", "space_group": "C2/m", "property": "relaxed structure and formation energy", "method": {"name": "r²SCAN+rVV10", "program": "dft", "known_error": "On layered crystals in our tests, it missed measured formation enthalpies by 0.08 eV per atom and volumes by 1.9% on average. Its competing phases and elements may have used any of our builds. Put on one zero, their energies agreed within 0.13 meV per atom in nine of ten, but about one magnetic run in fifty ended in another state."}, "notes": ["The hull is built from a list of measured and predicted phases of these elements, in the same method. Most of those were relaxed by a learned potential and then loosely by DFT, which in a few left the potential's cell as it was.", "In our tests the cohesive energies of 22 transition metals missed by 0.4 eV per atom on average, and a compound carries its elements' errors in proportion.", "The states at the Fermi level are averaged over about 0.1 eV.", "A label such as Se1 counts that element's sites, in the structure's order.", "The formation energy is relative to ferromagnetic fcc Ni, bcc Nb, trigonal Se and orthorhombic S₈.", "Our list of phases has no other structure of this formula, so none was compared."], "values": {"formation_energy_eV_per_atom": -0.84, "energy_above_hull_meV_per_atom": 40, "cohesive_energy_eV_per_atom": 4.77, "band_gap_eV": 0.0, "states_at_fermi_level_per_eV_per_atom": 0.21, "unenhanced_sommerfeld_coefficient_mJ_per_K2_per_mol_of_atoms": 0.49, "density_g_per_cm3": 5.47, "volume_Å3_per_atom": 21.05, "magnetic_order": "none", "dimensions_of_bonding": 2, "is_polar": false, "nearest_neighbours_Å": {"Ni–Se": 2.31, "Nb–S": 2.5}, "neighbours": {"Ni": "4 Se (2 at 2.31 and 2 at 2.32 Å) [NiSe₄ square]", "Nb": "3 S (2 at 2.50 and 1 at 2.60 Å) and 4 Se (2 at 2.60 and 2 at 2.62 Å)", "Se1": "1 Ni at 2.32 Å and 2 Nb at 2.62 Å", "Se2": "1 Ni at 2.31 Å and 2 Nb at 2.60 Å", "S": "3 Nb (2 at 2.50 and 1 at 2.60 Å)"}, "shortest_distances_of_other_pairs_Å": {"Ni–Nb": 3.25, "Ni–Ni": 3.37, "Nb–Nb": 3.37}, "lowest_mixture_of_other_formulas": [{"formula": "NiNb4S8", "space_group": "P6_3/mmc", "share_of_atoms": 0.361, "formation_energy_eV_per_atom": -1.228, "structure_is_from": "the Materials Project"}, {"formula": "NbSe3", "space_group": "P2_1/m", "share_of_atoms": 0.333, "formation_energy_eV_per_atom": -0.801, "structure_is_from": "the Materials Project"}, {"formula": "Nb2Ni3Se8", "space_group": "Pbam", "share_of_atoms": 0.181, "formation_energy_eV_per_atom": -0.701, "structure_is_by_analogy": true}, {"formula": "NiSe2", "space_group": "Pa-3", "share_of_atoms": 0.125, "formation_energy_eV_per_atom": -0.346, "structure_is_from": "the Materials Project"}], "energy_above_that_mixture_meV_per_atom": 40}, "structure": {"cell": {"a": 12.527, "b": 3.368, "c": 10.256, "beta": 118.89}, "sites": [["Ni", "2a", 0, 0, 0], ["Nb", "4i", 0.3165, 0, 0.7052], ["Se", "4i", 0.0037, 0, 0.228], ["Se", "4i", 0.2103, 0, 0.1197], ["S", "4i", 0.3345, 0, 0.4626]], "relaxed_in": "r²SCAN+rVV10", "before_relaxation": {"source": "a calculated one from the Open Quantum Materials Database", "space_group": "C2/m", "cell": {"a": 13.315, "b": 3.366, "c": 10.654, "beta": 122.16}, "sites": [["Ni", "2a", 0, 0, 0], ["Nb", "4i", 0.3197, 0, 0.7067], ["Se", "4i", 0.0051, 0, 0.2223], ["Se", "4i", 0.2077, 0, 0.1249], ["S", "4i", 0.3293, 0, 0.4674]]}}, "notes_on_the_results": {"notes": ["DFT reaches this structure both by itself and after a learned potential has taken the relaxation's first steps. No distortion of lower symmetry was looked for, except any that an order of spins or orbitals brings, so the crystal may be unstable against one.", "Through its 4 Se, Ni shares edges with 4 Nb. Through its 4 Se and 3 S, Nb shares faces with 2 Nb, and edges with 2 Ni and 2 Nb.", "The strongest bonds, judged by their lengths, form layers, and the shortest contact between those is Se–Se at 3.49 Å.", "No lower state came from starting with parallel or opposed spins.", "It has no gap, as the valence and conduction bands overlap, by at least 0.63 eV."]}, "run_times": {"relaxation_and_ground_state": ["The learned potential PET-OMat, first guess at the structure, which DFT may not use (9 atoms): 8 s on 4 vCPUs (Intel Xeon).", "r²SCAN+rVV10 single point, 3 runs (9 atoms): from 7 s (225 k-points, light settings) to 13 s (54 k-points, spin-polarised) on 4 vCPUs (AMD EPYC), summing to 32 s.", "r²SCAN+rVV10 single point, 9 runs (light settings): from 6 s (9 atoms, 240 k-points) to 23 s (18 atoms, 144 k-points, spin-polarised) on 16 vCPUs, summing to 1.9 min.", "r²SCAN+rVV10 relaxation, 5 runs (9 atoms): from 10 s (80 k-points, 6 steps) to 25 s (192 k-points, 10 steps) on 16 vCPUs (AMD EPYC), summing to 86 s.", "r²SCAN+rVV10 single point with band energies, 3 runs (9 atoms, 240 k-points): from 5 s (bands at 21 k-points) to 29 s (bands at 314 k-points) on 16 vCPUs, summing to 59 s.", "Together these used 72 vCPU-minutes."]}}